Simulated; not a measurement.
{"formula": "CsBiGeO4", "space_group": "P2_1/m", "property": "effective masses", "method": {"name": "r²SCAN without spin–orbit coupling or phonons, as the bare bands' conductivity masses, averaged over each edge's carriers at 300 K", "program": "The DFT code and BoltzTraP2 26.3.1"}, "notes": ["A carrier's mass is the harmonic mean over directions.", "The distance to the next band is the least at one k-point, among the states within 0.1 eV of the edge.", "Spin–orbit coupling on its heavy atoms can change the masses markedly.", "Coordinates of k are in the reciprocal axes of the conventional cell.", "The remaining notes are on the crystal's structure and ground state.", "With spin–orbit coupling a gap in r²SCAN is usually too narrow, so it needn't be nearer the real one than the gap without."], "caution": "Some of these results are doubtful; see the notes after them.", "values": {"electron_mass_mₑ": 1.1, "electron_masses_by_direction_mₑ": {"at 2° from a": 0.75, "along b": 1.2, "at 2° from the normal to the ab plane": 2.1}, "electron_density_of_states_mass_mₑ": 1.9, "effective_density_of_conduction_states_at_300_K_per_cm3": 6.8e+19, "conduction_bottom_at": "near k = (0.5, 0.37, −0.5)", "distance_to_the_next_conduction_band_eV": 0.0, "hole_mass_mₑ": 5.5, "hole_masses_by_direction_mₑ": {"along b": 3.6, "along a": 4.1, "normal to the ab plane": 41}, "hole_density_of_states_mass_mₑ": 8.0, "effective_density_of_valence_states_at_300_K_per_cm3": 5.6e+20, "valence_top_at": "near k = (0.5, 0.3, 0)", "distance_to_the_next_valence_band_eV": 0.0}, "structure": {"cell": {"a": 6.384, "b": 5.88, "c": 7.933, "beta": 108.67}, "sites": [["Cs", "2e", 0.2112, 0.25, 0.4586], ["Bi", "2e", 0.2704, 0.25, 0.9737], ["Ge", "2e", 0.7661, 0.25, 0.8402], ["O", "2e", 0.9071, 0.25, 0.6877], ["O", "2e", 0.9754, 0.25, 0.0529], ["O", "4f", 0.4085, 0.5118, 0.1698]], "relaxed_in": "r²SCAN", "starting_structure": "a calculated one from the Alexandria database"}, "ground_state": {"method": "r²SCAN", "program": "dft", "energy_above_hull_meV_per_atom": 24, "magnetic_order": "none"}, "notes_on_the_results": {"notes": ["The remaining notes are on the crystal's structure and ground state.", "Without spin–orbit coupling, a wide gap in r²SCAN of an oxide of Bi is typically within about 10% of the measured edge of absorption."], "on_the_method": {"known_error": "We have no test on bands as narrow as its holes', whose masses depend strongly on the functional, and whose real carriers often hop as small polarons."}}, "run_times": {"this_property": ["r²SCAN single point with band energies, 6 runs (14 atoms, 36 k-points): from 9 s (bands at 246 k-points) to 38 s (bands at 320 k-points) on 16 vCPUs, summing to 2.2 min.", "r²SCAN single point with band energies (14 atoms, 36 k-points, bands at 2 k-points): 10 s on 4 vCPUs (Intel Xeon).", "BoltzTraP2, band interpolation and Boltzmann transport (14 atoms, 6 bands, 693 irreducible k-points): 27 s on 4 vCPUs (Intel Xeon).", "Together these used 37 vCPU-minutes."]}}